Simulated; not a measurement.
{"formula": "GaBi", "space_group": "Fm-3m", "property": "orbital make-up of the electronic states", "method": {"name": "r²SCAN+rVV10, with Löwdin's projections of the states", "program": "our DFT code", "known_error": "In our tests on 61 crystals, our DFT code and VASP agreed within 0.05 eV on a centre and 1 point on a share nine times in ten, but another choice of orbitals often changes a share by 10 to 60% of itself, and typically moves a centre by 0.1 eV, or by 0.3 for an early metal's d and 0.7 for a metal's p."}, "notes": ["Our DFT code projects the states on free atoms' orbitals, made orthogonal by Löwdin's method, and our own script averages over energy, so counts and shares are approximate.", "A shell's centre is the mean energy of the middle 80% of its filled states, over all its element's atoms, and its marks are the means around their 10% and 90% points. Its count includes its share of the bonds, so a formally empty shell has one too.", "Energies are from the Fermi level, and states are counted down to −17 eV. A shell may have gaps between its marks, so its centre is a mean and needn't be a level. Weight in a distant band can pull a mark far out, and the centre too.", "Densities of states are of both spins, and are converged to about 5%, except beside narrow peaks and in dips. Those at the Fermi level are averaged over about 0.1 eV, so beside a steep edge they take in its tail.", "The rest of the states lies in shells that aren't named, such as most elements' outer s, or in no orbital, as between the atoms.", "These states are calculated without spin–orbit coupling, which would split Bi 6p."], "caution": "The crystal's structure or ground state is in some doubt; see the notes after the results.", "values": {"filled_shells": {"Ga 4s": {"electrons_per_atom": 1.4, "centre_eV": -5.66, "lower_mark_eV": -9.5, "upper_mark_eV": -1.8}, "Ga 4p": {"electrons_per_atom": 1.9, "centre_eV": null, "lower_mark_eV": null, "upper_mark_eV": -0.6}, "Bi 6s": {"electrons_per_atom": 1.7, "centre_eV": -10.79, "lower_mark_eV": -12.4, "upper_mark_eV": -5.1}, "Bi 6p": {"electrons_per_atom": 3.0, "centre_eV": -2.97, "lower_mark_eV": -6.7, "upper_mark_eV": -0.5}}, "states_at_the_fermi_level_per_eV_per_atom": 0.53, "mean_states_per_eV_per_atom_in_ranges_from_the_fermi_level": {"−1.5 to 0 eV": 0.53, "−0.3 to 0 eV": 0.52, "0 to 0.3 eV": 0.54, "0 to 1.5 eV": 0.43}, "shares_at_the_fermi_level_percent": {"Bi 6p": 56, "Ga 4p": 29, "Ga 4s": 10, "Bi 6s": 3, "the rest": 2}, "states_at_the_fermi_level_per_eV_per_atom_of_its_element": {"Ga 4s": 0.1, "Ga 4p": 0.31, "Bi 6s": 0.033, "Bi 6p": 0.6}}, "structure": {"cell": {"a": 5.898}, "sites": [["Ga", "4a", 0, 0, 0], ["Bi", "4b", 0.5, 0.5, 0.5]], "relaxed_in": "r²SCAN+rVV10", "starting_structure": "a calculated one from the Alexandria database"}, "ground_state": {"method": "r²SCAN+rVV10", "program": "our DFT code", "energy_above_hull_meV_per_atom": 135, "magnetic_order": "none"}, "notes_on_the_results": {"notes": ["Part of Ga 4p lies far down, among the s bands, which pull its lower mark down to −11.5 eV, and can pull its centre too, which comes out at −3.83 eV, so neither is given as a value.", "Within 1.5 eV of the Fermi level the density of states, per eV and atom and averaged over about 0.1 eV, is highest (0.54) at +0.15 eV. Within 1.5 eV of the Fermi level it is lowest (0.32) at +1.05 eV.", "The remaining notes are on the crystal's structure and ground state.", "Another structure of this formula, one from the Materials Project in space group F-43m, lies 131 meV per atom below the crystal.", "Spin–orbit coupling takes the ground state's density of states at the Fermi level from 0.53 to 0.42 per eV per atom."]}, "run_times": {"this_property": ["Our DFT code, r²SCAN+rVV10 single point with density of states (2 atoms, 10×10×10 k-mesh, 19×19×19 k-mesh for the density of states): 11 s on 4 vCPUs (Intel Xeon)."]}}